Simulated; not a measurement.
{"material": "amorphous Sc₀.₈Ba₀.₂O₁.₄ on 4H-SiC", "family": "amorphous insulators on GaN and silicon carbide", "design": {"channel": "4H-SiC", "host": "Sc", "guest": "Ba", "share": 0.2, "nitrogen": 0}, "what": "one periodic stack of amorphous Sc₀.₈Ba₀.₂O₁.₄ and 4H-SiC(0001), with two interfaces", "formula": "Ba8Sc32C120H24O68Si120", "method": "Quenched from the melt with the learned potential PET-MAD, and partly relaxed in r²SCAN with the channel's inner planes held. The barriers use this stack's line-up, HSE06 edges for the channel, and dielectric-dependent PBE0 edges for the vibrating glass. The channel is two mirrored halves, whose backs are capped with hydrogen and face each other across a gap.", "check_against_measurements": {"summary": "Barriers for holes were compared with 18 photoemission values from three groups, mostly of simple oxides on GaN. A change of insulator within one group's values was 0.63 eV off, against 1.03 eV for predicting no change, but among the metal oxides alone it was hardly better than predicting no change. Barriers for electrons failed the same check (1.6 eV off, no better than no change), and oxynitrides, the interface's own dipole and the other properties are unchecked.", "properties": {"barrier for holes": {"bar": "missed, with an error in a change of 0.63 eV, where 0.5 was allowed and predicting no change gives 1.03", "least_change_taken_as_resolved": "0.65 eV"}}, "failed": {"barrier for electrons": "an error in a change of 1.63 eV, against a bar of 0.50 and 1.60 for predicting no change"}}, "known_limit": "Against 12 measured cases on GaN and SiC, ten of this method's conduction edges were within about 0.8 eV, as often high as low. MgO's was about 3 eV too low, and that of an oxide of Al and Ti 1.5 eV too high. So a change in the barrier for electrons between insulators was no better than predicting none.", "caveats": ["By our own rule, a cell is partly crystallised if its cations' strongest Bragg peak is over half a perfect crystal's. Glassy ones have 0.15 to 0.4 of it, and some lie between.", "The hybrid's gaps of these glasses can miss those of real films by about 2 eV either way. Silica's is 9.9 eV against a measured 8.9 (Afanas'ev and Stesmans, 2000), and MgO's barriers on GaN are 2.3 eV for holes and 0.1 for electrons, against a measured 1.2 and 2.8 (Supardan and colleagues, 2019)."], "quench_ps": 13.8, "partly_crystallised": false, "strongest_bragg_peak_of_the_cations": 0.244, "barriers_ev": {"electrons": 1.025, "holes": 1.447}, "r2scan_gap_at_one_k_point_ev": 1.397, "largest_force_left_ev_angstrom": 0.131, "structure_from_learned_potential": {"lattice_angstrom": [[9.228, 5.328, 0.0], [-9.228, 5.328, 0.0], [0.0, 0.0, 46.718]], "sites_fractional": [["Si", 0.0028, 0.5031, 0.5899], ["Si", 0.1691, 0.8333, 0.5766], ["Si", 0.0051, 0.0015, 0.5877], ["Si", 0.1673, 0.3366, 0.5893], ["Si", 0.3347, 0.6678, 0.5888], ["Si", 0.3359, 0.1754, 0.5882], ["Si", 0.4983, 0.4998, 0.5884], ["Si", 0.6756, 0.8381, 0.589], ["Si", 0.5059, 0.0059, 0.5885], ["Si", 0.6651, 0.3341, 0.5879], ["Si", 0.8324, 0.6653, 0.5789], ["Si", 0.8296, 0.1721, 0.5879], ["C", 0.1683, 0.6659, 0.573], ["C", 0.3348, 0.0042, 0.5743], ["C", 0.1686, 0.1705, 0.5741], ["C", 0.3338, 0.5021, 0.5741], ["C", 0.5034, 0.8358, 0.5753], ["C", 0.5011, 0.3364, 0.5733], ["C", 0.6659, 0.6673, 0.5734], ["C", 0.838, 0.0046, 0.5742], ["C", 0.6644, 0.1697, 0.5726], ["C", 0.8356, 0.4995, 0.5738], ["C", 0.0003, 0.8331, 0.5718], ["C", 0.0016, 0.3377, 0.5747], ["Si", 0.167, 0.6648, 0.532], ["Si", 0.3351, 0.0022, 0.5323], ["Si", 0.1669, 0.1687, 0.5335], ["Si", 0.3332, 0.4999, 0.5336], ["Si", 0.5014, 0.8341, 0.534], ["Si", 0.4995, 0.3337, 0.5332], ["Si", 0.6652, 0.6664, 0.5323], ["Si", 0.8341, 0.0017, 0.5337], ["Si", 0.6661, 0.1667, 0.533], ["Si", 0.8334, 0.4983, 0.5325], ["Si", 0.9995, 0.8339, 0.5308], ["Si", 0.0005, 0.3339, 0.5339], ["C", 0.1667, 0.5, 0.5193], ["C", 0.3333, 0.8333, 0.5193], ["C", 0.1667, 1.0, 0.5193], ["C", 0.3333, 0.3333, 0.5193], ["C", 0.5, 0.6667, 0.5193], ["C", 0.5, 0.1667, 0.5193], ["C", 0.6667, 0.5, 0.5193], ["C", 0.8333, 0.8333, 0.5193], ["C", 0.6667, 1.0, 0.5193], ["C", 0.8333, 0.3333, 0.5193], ["C", 0.0, 0.6667, 0.5193], ["C", 0.0, 0.1667, 0.5193], ["Si", 0.1667, 0.5, 0.4788], ["Si", 0.3333, 0.8333, 0.4788], ["Si", 0.1667, 1.0, 0.4788], ["Si", 0.3333, 0.3333, 0.4788], ["Si", 0.5, 0.6667, 0.4788], ["Si", 0.5, 0.1667, 0.4788], ["Si", 0.6667, 0.5, 0.4788], ["Si", 0.8333, 0.8333, 0.4788], ["Si", 0.6667, 1.0, 0.4788], ["Si", 0.8333, 0.3333, 0.4788], ["Si", 0.0, 0.6667, 0.4788], ["Si", 0.0, 0.1667, 0.4788], ["C", 0.1667, 0.6667, 0.4653], ["C", 0.3333, 0.0, 0.4653], ["C", 0.1667, 0.1667, 0.4653], ["C", 0.3333, 0.5, 0.4653], ["C", 0.5, 0.8333, 0.4653], ["C", 0.5, 0.3333, 0.4653], ["C", 0.6667, 0.6667, 0.4653], ["C", 0.8333, 0.0, 0.4653], ["C", 0.6667, 0.1667, 0.4653], ["C", 0.8333, 0.5, 0.4653], ["C", 0.0, 0.8333, 0.4653], ["C", 0.0, 0.3333, 0.4653], ["Si", 0.1667, 0.6667, 0.4249], ["Si", 0.3333, 0.0, 0.4249], ["Si", 0.1667, 0.1667, 0.4249], ["Si", 0.3333, 0.5, 0.4249], ["Si", 0.5, 0.8333, 0.4249], ["Si", 0.5, 0.3333, 0.4249], ["Si", 0.6667, 0.6667, 0.4249], ["Si", 0.8333, 0.0, 0.4249], ["Si", 0.6667, 0.1667, 0.4249], ["Si", 0.8333, 0.5, 0.4249], ["Si", 0.0, 0.8333, 0.4249], ["Si", 0.0, 0.3333, 0.4249], ["C", 1.0, 0.5, 0.4115], ["C", 0.1667, 0.8333, 0.4115], ["C", 0.0, 0.0, 0.4115], ["C", 0.1667, 0.3333, 0.4115], ["C", 0.3333, 0.6667, 0.4115], ["C", 0.3333, 0.1667, 0.4115], ["C", 0.5, 0.5, 0.4115], ["C", 0.6667, 0.8333, 0.4115], ["C", 0.5, 1.0, 0.4115], ["C", 0.6667, 0.3333, 0.4115], ["C", 0.8333, 0.6667, 0.4115], ["C", 0.8333, 0.1667, 0.4115], ["Si", 1.0, 0.5, 0.371], ["Si", 0.1667, 0.8333, 0.371], ["Si", 0.0, 0.0, 0.371], ["Si", 0.1667, 0.3333, 0.371], ["Si", 0.3333, 0.6667, 0.371], ["Si", 0.3333, 0.1667, 0.371], ["Si", 0.5, 0.5, 0.371], ["Si", 0.6667, 0.8333, 0.371], ["Si", 0.5, 1.0, 0.371], ["Si", 0.6667, 0.3333, 0.371], ["Si", 0.8333, 0.6667, 0.371], ["Si", 0.8333, 0.1667, 0.371], ["C", 0.1667, 0.6667, 0.3575], ["C", 0.3333, 0.0, 0.3575], ["C", 0.1667, 0.1667, 0.3575], ["C", 0.3333, 0.5, 0.3575], ["C", 0.5, 0.8333, 0.3575], ["C", 0.5, 0.3333, 0.3575], ["C", 0.6667, 0.6667, 0.3575], ["C", 0.8333, 0.0, 0.3575], ["C", 0.6667, 0.1667, 0.3575], ["C", 0.8333, 0.5, 0.3575], ["C", 0.0, 0.8333, 0.3575], ["C", 0.0, 0.3333, 0.3575], ["H", 0.1667, 0.6667, 0.3346], ["H", 0.3333, 0.0, 0.3346], ["H", 0.1667, 0.1667, 0.3346], ["H", 0.3333, 0.5, 0.3346], ["H", 0.5, 0.8333, 0.3346], ["H", 0.5, 0.3333, 0.3346], ["H", 0.6667, 0.6667, 0.3346], ["H", 0.8333, 0.0, 0.3346], ["H", 0.6667, 0.1667, 0.3346], ["H", 0.8333, 0.5, 0.3346], ["H", 0.0, 0.8333, 0.3346], ["H", 0.0, 0.3333, 0.3346], ["Si", 0.9964, 0.5013, 0.9994], ["Si", 0.1711, 0.8357, 0.9993], ["Si", 0.998, 0.0029, 0.9997], ["Si", 0.1634, 0.3349, 0.9999], ["Si", 0.3311, 0.6684, 0.9991], ["Si", 0.3314, 0.1709, 0.9983], ["Si", 0.4981, 0.5031, 0.999], ["Si", 0.6643, 0.8367, 0.9978], ["Si", 0.4995, 0.0029, 0.0029], ["Si", 0.6642, 0.3385, 0.9995], ["Si", 0.8297, 0.6656, 1.0], ["Si", 0.8317, 0.1705, 0.999], ["C", 0.1652, 0.6677, 0.0132], ["C", 0.3325, 0.0041, 0.0133], ["C", 0.1647, 0.1686, 0.0133], ["C", 0.3319, 0.5022, 0.0132], ["C", 0.4982, 0.8344, 0.0135], ["C", 0.4978, 0.3364, 0.0132], ["C", 0.6651, 0.6698, 0.0129], ["C", 0.8308, 0.0022, 0.0127], ["C", 0.6657, 0.1712, 0.0134], ["C", 0.8315, 0.5015, 0.0139], ["C", 0.0005, 0.8343, 0.0125], ["C", 0.9979, 0.3357, 0.0136], ["Si", 0.1663, 0.6666, 0.0535], ["Si", 0.3333, 0.0008, 0.0539], ["Si", 0.1664, 0.1671, 0.0535], ["Si", 0.3331, 0.5003, 0.0535], ["Si", 0.4998, 0.8333, 0.0538], ["Si", 0.4995, 0.334, 0.0534], ["Si", 0.6663, 0.6673, 0.0533], ["Si", 0.8329, 0.0003, 0.0532], ["Si", 0.6665, 0.1675, 0.0539], ["Si", 0.8331, 0.5002, 0.0538], ["Si", 0.0001, 0.8333, 0.0533], ["Si", 0.9997, 0.3336, 0.0536], ["C", 0.1667, 0.5, 0.0673], ["C", 0.3333, 0.8333, 0.0673], ["C", 0.1667, 1.0, 0.0673], ["C", 0.3333, 0.3333, 0.0673], ["C", 0.5, 0.6667, 0.0673], ["C", 0.5, 0.1667, 0.0673], ["C", 0.6667, 0.5, 0.0673], ["C", 0.8333, 0.8333, 0.0673], ["C", 0.6667, 1.0, 0.0673], ["C", 0.8333, 0.3333, 0.0673], ["C", 0.0, 0.6667, 0.0673], ["C", 0.0, 0.1667, 0.0673], ["Si", 0.1667, 0.5, 0.1078], ["Si", 0.3333, 0.8333, 0.1078], ["Si", 0.1667, 1.0, 0.1078], ["Si", 0.3333, 0.3333, 0.1078], ["Si", 0.5, 0.6667, 0.1078], ["Si", 0.5, 0.1667, 0.1078], ["Si", 0.6667, 0.5, 0.1078], ["Si", 0.8333, 0.8333, 0.1078], ["Si", 0.6667, 1.0, 0.1078], ["Si", 0.8333, 0.3333, 0.1078], ["Si", 0.0, 0.6667, 0.1078], ["Si", 0.0, 0.1667, 0.1078], ["C", 0.1667, 0.6667, 0.1213], ["C", 0.3333, 0.0, 0.1213], ["C", 0.1667, 0.1667, 0.1213], ["C", 0.3333, 0.5, 0.1213], ["C", 0.5, 0.8333, 0.1213], ["C", 0.5, 0.3333, 0.1213], ["C", 0.6667, 0.6667, 0.1213], ["C", 0.8333, 0.0, 0.1213], ["C", 0.6667, 0.1667, 0.1213], ["C", 0.8333, 0.5, 0.1213], ["C", 0.0, 0.8333, 0.1213], ["C", 0.0, 0.3333, 0.1213], ["Si", 0.1667, 0.6667, 0.1617], ["Si", 0.3333, 0.0, 0.1617], ["Si", 0.1667, 0.1667, 0.1617], ["Si", 0.3333, 0.5, 0.1617], ["Si", 0.5, 0.8333, 0.1617], ["Si", 0.5, 0.3333, 0.1617], ["Si", 0.6667, 0.6667, 0.1617], ["Si", 0.8333, 0.0, 0.1617], ["Si", 0.6667, 0.1667, 0.1617], ["Si", 0.8333, 0.5, 0.1617], ["Si", 0.0, 0.8333, 0.1617], ["Si", 0.0, 0.3333, 0.1617], ["C", 1.0, 0.5, 0.175], ["C", 0.1667, 0.8333, 0.175], ["C", 0.0, 0.0, 0.175], ["C", 0.1667, 0.3333, 0.175], ["C", 0.3333, 0.6667, 0.175], ["C", 0.3333, 0.1667, 0.175], ["C", 0.5, 0.5, 0.175], ["C", 0.6667, 0.8333, 0.175], ["C", 0.5, 1.0, 0.175], ["C", 0.6667, 0.3333, 0.175], ["C", 0.8333, 0.6667, 0.175], ["C", 0.8333, 0.1667, 0.175], ["Si", 1.0, 0.5, 0.2156], ["Si", 0.1667, 0.8333, 0.2156], ["Si", 0.0, 0.0, 0.2156], ["Si", 0.1667, 0.3333, 0.2156], ["Si", 0.3333, 0.6667, 0.2156], ["Si", 0.3333, 0.1667, 0.2156], ["Si", 0.5, 0.5, 0.2156], ["Si", 0.6667, 0.8333, 0.2156], ["Si", 0.5, 1.0, 0.2156], ["Si", 0.6667, 0.3333, 0.2156], ["Si", 0.8333, 0.6667, 0.2156], ["Si", 0.8333, 0.1667, 0.2156], ["C", 0.1667, 0.6667, 0.2291], ["C", 0.3333, 0.0, 0.2291], ["C", 0.1667, 0.1667, 0.2291], ["C", 0.3333, 0.5, 0.2291], ["C", 0.5, 0.8333, 0.2291], ["C", 0.5, 0.3333, 0.2291], ["C", 0.6667, 0.6667, 0.2291], ["C", 0.8333, 0.0, 0.2291], ["C", 0.6667, 0.1667, 0.2291], ["C", 0.8333, 0.5, 0.2291], ["C", 0.0, 0.8333, 0.2291], ["C", 0.0, 0.3333, 0.2291], ["H", 0.1667, 0.6667, 0.252], ["H", 0.3333, 0.0, 0.252], ["H", 0.1667, 0.1667, 0.252], ["H", 0.3333, 0.5, 0.252], ["H", 0.5, 0.8333, 0.252], ["H", 0.5, 0.3333, 0.252], ["H", 0.6667, 0.6667, 0.252], ["H", 0.8333, 0.0, 0.252], ["H", 0.6667, 0.1667, 0.252], ["H", 0.8333, 0.5, 0.252], ["H", 0.0, 0.8333, 0.252], ["H", 0.0, 0.3333, 0.252], ["O", 0.3806, 0.3785, 0.7354], ["O", 0.6343, 0.1375, 0.9184], ["Ba", 0.1212, 0.4831, 0.7866], ["Sc", 0.588, 0.1972, 0.6547], ["O", 0.5322, 0.8502, 0.7126], ["Sc", 0.8537, 0.1656, 0.7659], ["O", 0.1613, 0.3369, 0.965], ["Sc", 0.0202, 0.9639, 0.7076], ["O", 0.9909, 0.8078, 0.7427], ["O", 0.9827, 0.3548, 0.9152], ["O", 0.432, 0.0335, 0.6781], ["Sc", 0.1587, 0.5051, 0.6551], ["O", 0.2906, 0.8107, 0.8037], ["O", 0.6709, 0.3486, 0.6222], ["O", 0.8128, 0.8694, 0.6925], ["O", 0.9918, 0.4974, 0.9646], ["O", 0.0203, 0.9739, 0.6207], ["O", 0.3546, 0.8999, 0.7452], ["O", 0.1819, 0.8433, 0.9642], ["Sc", 0.1659, 0.8095, 0.7694], ["O", 0.8715, 0.8419, 0.8047], ["O", 0.6651, 0.6725, 0.9132], ["O", 0.162, 0.1744, 0.9063], ["O", 0.7449, 0.4256, 0.9064], ["O", 0.5049, 0.2285, 0.8522], ["Ba", 0.51, 0.8182, 0.6578], ["O", 0.3291, 0.6687, 0.9644], ["Sc", 0.5241, 0.0491, 0.7159], ["Sc", 0.452, 0.9721, 0.9331], ["Sc", 0.4818, 0.9466, 0.7846], ["O", 0.7951, 0.9238, 0.8657], ["O", 0.8965, 0.691, 0.8538], ["O", 0.0167, 0.5259, 0.624], ["Ba", 0.9156, 0.0885, 0.6541], ["O", 0.7044, 0.1897, 0.6898], ["O", 0.539, 0.3617, 0.6744], ["O", 0.6477, 0.0957, 0.7547], ["Sc", 0.3324, 0.7082, 0.7281], ["Sc", 0.5717, 0.4048, 0.7158], ["O", 0.6147, 0.9412, 0.8145], ["O", 0.1567, 0.157, 0.6835], ["Sc", 0.315, 0.1813, 0.7582], ["Sc", 0.5483, 0.2419, 0.8946], ["O", 0.3584, 0.0234, 0.9017], ["Sc", 0.8802, 0.3524, 0.707], ["Ba", 0.8867, 0.076, 0.9199], ["O", 0.3447, 0.1831, 0.623], ["O", 0.6922, 0.8289, 0.6228], ["Sc", 0.813, 0.3281, 0.9364], ["Sc", 0.495, 0.682, 0.9348], ["Sc", 0.805, 0.9671, 0.8242], ["Sc", 0.4793, 0.5054, 0.7695], ["Sc", 0.6895, 0.8148, 0.7257], ["Sc", 0.1808, 0.025, 0.8888], ["Sc", 0.3546, 0.3442, 0.6514], ["Sc", 0.0053, 0.8324, 0.9479], ["Sc", 0.6514, 0.2821, 0.7702], ["O", 0.6476, 0.8346, 0.9636], ["Sc", 0.8125, 0.7637, 0.8827], ["O", 0.4921, 0.2119, 0.7352], ["Ba", 0.7698, 0.4345, 0.8356], ["O", 0.9866, 0.6604, 0.7943], ["O", 0.8296, 0.6623, 0.9647], ["O", 0.6513, 0.4731, 0.7872], ["O", 0.2248, 0.6767, 0.6869], ["O", 0.4773, 0.3491, 0.9147], ["O", 0.1826, 0.0014, 0.8461], ["O", 0.5009, 0.0178, 0.623], ["O", 0.4993, 0.5078, 0.964], ["O", 0.9926, 0.994, 0.9649], ["O", 0.3137, 0.4671, 0.678], ["Ba", 0.4459, 0.8862, 0.8595], ["O", 0.8242, 0.1794, 0.9649], ["O", 0.3274, 0.1741, 0.9642], ["O", 0.0548, 0.838, 0.6836], ["O", 0.3134, 0.6625, 0.6231], ["O", 0.1797, 0.9983, 0.7873], ["O", 0.03, 0.3444, 0.6822], ["O", 0.3975, 0.6354, 0.7624], ["O", 0.8297, 0.3155, 0.7913], ["O", 0.8268, 0.9705, 0.7497], ["O", 0.9993, 0.3095, 0.7388], ["Sc", 0.0555, 0.6849, 0.7057], ["O", 0.3451, 0.3118, 0.7929], ["Sc", 0.1734, 0.3124, 0.7086], ["Sc", 0.3012, 0.3101, 0.9349], ["O", 0.8961, 0.5248, 0.6869], ["O", 0.6525, 0.6144, 0.7387], ["O", 0.4638, 0.8252, 0.9118], ["O", 0.9945, 0.8647, 0.9067], ["Sc", 0.026, 0.8179, 0.824], ["Ba", 0.2231, 0.9196, 0.6445], ["Ba", 0.7738, 0.6115, 0.6503], ["O", 0.6724, 0.3546, 0.965], ["O", 0.9558, 0.1255, 0.7985], ["O", 0.1261, 0.1193, 0.7398], ["O", 0.8083, 0.1783, 0.6213], ["Sc", 0.1491, 0.4859, 0.9385], ["O", 0.4987, 0.4997, 0.623], ["Sc", 0.8237, 0.6116, 0.7629], ["O", 0.1261, 0.6343, 0.7436], ["Sc", 0.3495, 0.1605, 0.8213], ["Sc", 0.6537, 0.5014, 0.935], ["Sc", 0.993, 0.9868, 0.773], ["O", 0.3208, 0.5038, 0.9194], ["O", 0.7689, 0.4342, 0.7379], ["O", 0.4742, 0.1311, 0.7935], ["O", 0.1753, 0.3425, 0.6245]]}, "structure_after_r2scan": {"lattice_angstrom": [[9.228, 5.328, 0.0], [-9.228, 5.328, 0.0], [0.0, 0.0, 46.718]], "sites_fractional": [["Si", 0.0023, 0.5001, 0.5902], ["Si", 0.1687, 0.8313, 0.5775], ["Si", 0.0042, 0.9994, 0.5876], ["Si", 0.1686, 0.3338, 0.5892], ["Si", 0.3336, 0.6633, 0.5884], ["Si", 0.3347, 0.1723, 0.5876], ["Si", 0.5012, 0.4998, 0.5877], ["Si", 0.6756, 0.8372, 0.5883], ["Si", 0.5048, 0.0012, 0.588], ["Si", 0.6636, 0.3298, 0.588], ["Si", 0.8324, 0.6644, 0.5777], ["Si", 0.8292, 0.1692, 0.5891], ["C", 0.1673, 0.6641, 0.5733], ["C", 0.3348, 0.0018, 0.5741], ["C", 0.1677, 0.1676, 0.5737], ["C", 0.3348, 0.4996, 0.5738], ["C", 0.5024, 0.8323, 0.5749], ["C", 0.5013, 0.3346, 0.5732], ["C", 0.667, 0.6669, 0.5728], ["C", 0.8382, 0.004, 0.5742], ["C", 0.6652, 0.1669, 0.5728], ["C", 0.8349, 0.498, 0.5744], ["C", 0.0007, 0.8317, 0.5715], ["C", 0.0011, 0.3347, 0.5752], ["Si", 0.1669, 0.6648, 0.5322], ["Si", 0.3348, 0.0013, 0.5323], ["Si", 0.1665, 0.1682, 0.5335], ["Si", 0.3335, 0.4992, 0.5336], ["Si", 0.5012, 0.8335, 0.534], ["Si", 0.4994, 0.3332, 0.5333], ["Si", 0.6653, 0.6662, 0.532], ["Si", 0.8344, 0.0022, 0.5338], ["Si", 0.6662, 0.1661, 0.5332], ["Si", 0.8331, 0.498, 0.5325], ["Si", 0.9998, 0.8339, 0.5307], ["Si", 0.0004, 0.3333, 0.5343], ["C", 0.1667, 0.5, 0.5193], ["C", 0.3333, 0.8333, 0.5193], ["C", 0.1667, 1.0, 0.5193], ["C", 0.3333, 0.3333, 0.5193], ["C", 0.5, 0.6667, 0.5193], ["C", 0.5, 0.1667, 0.5193], ["C", 0.6667, 0.5, 0.5193], ["C", 0.8333, 0.8333, 0.5193], ["C", 0.6667, 1.0, 0.5193], ["C", 0.8333, 0.3333, 0.5193], ["C", 0.0, 0.6667, 0.5193], ["C", 0.0, 0.1667, 0.5193], ["Si", 0.1667, 0.5, 0.4788], ["Si", 0.3333, 0.8333, 0.4788], ["Si", 0.1667, 1.0, 0.4788], ["Si", 0.3333, 0.3333, 0.4788], ["Si", 0.5, 0.6667, 0.4788], ["Si", 0.5, 0.1667, 0.4788], ["Si", 0.6667, 0.5, 0.4788], ["Si", 0.8333, 0.8333, 0.4788], ["Si", 0.6667, 1.0, 0.4788], ["Si", 0.8333, 0.3333, 0.4788], ["Si", 0.0, 0.6667, 0.4788], ["Si", 0.0, 0.1667, 0.4788], ["C", 0.1667, 0.6667, 0.4653], ["C", 0.3333, 0.0, 0.4653], ["C", 0.1667, 0.1667, 0.4653], ["C", 0.3333, 0.5, 0.4653], ["C", 0.5, 0.8333, 0.4653], ["C", 0.5, 0.3333, 0.4653], ["C", 0.6667, 0.6667, 0.4653], ["C", 0.8333, 0.0, 0.4653], ["C", 0.6667, 0.1667, 0.4653], ["C", 0.8333, 0.5, 0.4653], ["C", 0.0, 0.8333, 0.4653], ["C", 0.0, 0.3333, 0.4653], ["Si", 0.1667, 0.6667, 0.4249], ["Si", 0.3333, 0.0, 0.4249], ["Si", 0.1667, 0.1667, 0.4249], ["Si", 0.3333, 0.5, 0.4249], ["Si", 0.5, 0.8333, 0.4249], ["Si", 0.5, 0.3333, 0.4249], ["Si", 0.6667, 0.6667, 0.4249], ["Si", 0.8333, 0.0, 0.4249], ["Si", 0.6667, 0.1667, 0.4249], ["Si", 0.8333, 0.5, 0.4249], ["Si", 0.0, 0.8333, 0.4249], ["Si", 0.0, 0.3333, 0.4249], ["C", 1.0, 0.5, 0.4115], ["C", 0.1667, 0.8333, 0.4115], ["C", 0.0, 0.0, 0.4115], ["C", 0.1667, 0.3333, 0.4115], ["C", 0.3333, 0.6667, 0.4115], ["C", 0.3333, 0.1667, 0.4115], ["C", 0.5, 0.5, 0.4115], ["C", 0.6667, 0.8333, 0.4115], ["C", 0.5, 1.0, 0.4115], ["C", 0.6667, 0.3333, 0.4115], ["C", 0.8333, 0.6667, 0.4115], ["C", 0.8333, 0.1667, 0.4115], ["Si", 1.0, 0.5, 0.371], ["Si", 0.1667, 0.8333, 0.371], ["Si", 0.0, 0.0, 0.371], ["Si", 0.1667, 0.3333, 0.371], ["Si", 0.3333, 0.6667, 0.371], ["Si", 0.3333, 0.1667, 0.371], ["Si", 0.5, 0.5, 0.371], ["Si", 0.6667, 0.8333, 0.371], ["Si", 0.5, 1.0, 0.371], ["Si", 0.6667, 0.3333, 0.371], ["Si", 0.8333, 0.6667, 0.371], ["Si", 0.8333, 0.1667, 0.371], ["C", 0.1667, 0.6667, 0.3575], ["C", 0.3333, 0.0, 0.3575], ["C", 0.1667, 0.1667, 0.3575], ["C", 0.3333, 0.5, 0.3575], ["C", 0.5, 0.8333, 0.3575], ["C", 0.5, 0.3333, 0.3575], ["C", 0.6667, 0.6667, 0.3575], ["C", 0.8333, 0.0, 0.3575], ["C", 0.6667, 0.1667, 0.3575], ["C", 0.8333, 0.5, 0.3575], ["C", 0.0, 0.8333, 0.3575], ["C", 0.0, 0.3333, 0.3575], ["H", 0.1667, 0.6667, 0.3346], ["H", 0.3333, 0.0, 0.3346], ["H", 0.1667, 0.1667, 0.3346], ["H", 0.3333, 0.5, 0.3346], ["H", 0.5, 0.8333, 0.3346], ["H", 0.5, 0.3333, 0.3346], ["H", 0.6667, 0.6667, 0.3346], ["H", 0.8333, 0.0, 0.3346], ["H", 0.6667, 0.1667, 0.3346], ["H", 0.8333, 0.5, 0.3346], ["H", 0.0, 0.8333, 0.3346], ["H", 0.0, 0.3333, 0.3346], ["Si", 0.9955, 0.4963, 0.9991], ["Si", 0.1732, 0.8317, 0.9997], ["Si", 0.998, 0.9987, 0.9993], ["Si", 0.1632, 0.3299, 0.9999], ["Si", 0.3289, 0.6629, 0.9983], ["Si", 0.3315, 0.1687, 0.9986], ["Si", 0.498, 0.4995, 0.999], ["Si", 0.6647, 0.8326, 0.9972], ["Si", 0.5009, 0.0009, 0.0083], ["Si", 0.6641, 0.3356, 1.0], ["Si", 0.829, 0.6611, 0.9998], ["Si", 0.8331, 0.165, 0.9994], ["C", 0.165, 0.6634, 0.0129], ["C", 0.3336, 0.0016, 0.0135], ["C", 0.1642, 0.1643, 0.0133], ["C", 0.3317, 0.4991, 0.0128], ["C", 0.4975, 0.8308, 0.0127], ["C", 0.4977, 0.3333, 0.0132], ["C", 0.6651, 0.667, 0.0126], ["C", 0.8307, 0.9974, 0.0126], ["C", 0.6672, 0.1687, 0.0136], ["C", 0.8317, 0.4982, 0.0138], ["C", 0.0015, 0.8309, 0.0121], ["C", 0.998, 0.3319, 0.0135], ["Si", 0.1657, 0.6651, 0.0534], ["Si", 0.3327, 0.0005, 0.0546], ["Si", 0.1661, 0.1667, 0.0535], ["Si", 0.3327, 0.4996, 0.0532], ["Si", 0.4995, 0.8319, 0.0542], ["Si", 0.4994, 0.334, 0.0534], ["Si", 0.6667, 0.6669, 0.0531], ["Si", 0.8333, 0.9993, 0.0531], ["Si", 0.6675, 0.1679, 0.0546], ["Si", 0.8331, 0.5, 0.0537], ["Si", 1.0, 0.8323, 0.0531], ["Si", 1.0, 0.333, 0.0535], ["C", 0.1667, 0.5, 0.0673], ["C", 0.3333, 0.8333, 0.0673], ["C", 0.1667, 1.0, 0.0673], ["C", 0.3333, 0.3333, 0.0673], ["C", 0.5, 0.6667, 0.0673], ["C", 0.5, 0.1667, 0.0673], ["C", 0.6667, 0.5, 0.0673], ["C", 0.8333, 0.8333, 0.0673], ["C", 0.6667, 1.0, 0.0673], ["C", 0.8333, 0.3333, 0.0673], ["C", 0.0, 0.6667, 0.0673], ["C", 0.0, 0.1667, 0.0673], ["Si", 0.1667, 0.5, 0.1078], ["Si", 0.3333, 0.8333, 0.1078], ["Si", 0.1667, 1.0, 0.1078], ["Si", 0.3333, 0.3333, 0.1078], ["Si", 0.5, 0.6667, 0.1078], ["Si", 0.5, 0.1667, 0.1078], ["Si", 0.6667, 0.5, 0.1078], ["Si", 0.8333, 0.8333, 0.1078], ["Si", 0.6667, 1.0, 0.1078], ["Si", 0.8333, 0.3333, 0.1078], ["Si", 0.0, 0.6667, 0.1078], ["Si", 0.0, 0.1667, 0.1078], ["C", 0.1667, 0.6667, 0.1213], ["C", 0.3333, 0.0, 0.1213], ["C", 0.1667, 0.1667, 0.1213], ["C", 0.3333, 0.5, 0.1213], ["C", 0.5, 0.8333, 0.1213], ["C", 0.5, 0.3333, 0.1213], ["C", 0.6667, 0.6667, 0.1213], ["C", 0.8333, 0.0, 0.1213], ["C", 0.6667, 0.1667, 0.1213], ["C", 0.8333, 0.5, 0.1213], ["C", 0.0, 0.8333, 0.1213], ["C", 0.0, 0.3333, 0.1213], ["Si", 0.1667, 0.6667, 0.1617], ["Si", 0.3333, 0.0, 0.1617], ["Si", 0.1667, 0.1667, 0.1617], ["Si", 0.3333, 0.5, 0.1617], ["Si", 0.5, 0.8333, 0.1617], ["Si", 0.5, 0.3333, 0.1617], ["Si", 0.6667, 0.6667, 0.1617], ["Si", 0.8333, 0.0, 0.1617], ["Si", 0.6667, 0.1667, 0.1617], ["Si", 0.8333, 0.5, 0.1617], ["Si", 0.0, 0.8333, 0.1617], ["Si", 0.0, 0.3333, 0.1617], ["C", 1.0, 0.5, 0.175], ["C", 0.1667, 0.8333, 0.175], ["C", 0.0, 0.0, 0.175], ["C", 0.1667, 0.3333, 0.175], ["C", 0.3333, 0.6667, 0.175], ["C", 0.3333, 0.1667, 0.175], ["C", 0.5, 0.5, 0.175], ["C", 0.6667, 0.8333, 0.175], ["C", 0.5, 1.0, 0.175], ["C", 0.6667, 0.3333, 0.175], ["C", 0.8333, 0.6667, 0.175], ["C", 0.8333, 0.1667, 0.175], ["Si", 1.0, 0.5, 0.2156], ["Si", 0.1667, 0.8333, 0.2156], ["Si", 0.0, 0.0, 0.2156], ["Si", 0.1667, 0.3333, 0.2156], ["Si", 0.3333, 0.6667, 0.2156], ["Si", 0.3333, 0.1667, 0.2156], ["Si", 0.5, 0.5, 0.2156], ["Si", 0.6667, 0.8333, 0.2156], ["Si", 0.5, 1.0, 0.2156], ["Si", 0.6667, 0.3333, 0.2156], ["Si", 0.8333, 0.6667, 0.2156], ["Si", 0.8333, 0.1667, 0.2156], ["C", 0.1667, 0.6667, 0.2291], ["C", 0.3333, 0.0, 0.2291], ["C", 0.1667, 0.1667, 0.2291], ["C", 0.3333, 0.5, 0.2291], ["C", 0.5, 0.8333, 0.2291], ["C", 0.5, 0.3333, 0.2291], ["C", 0.6667, 0.6667, 0.2291], ["C", 0.8333, 0.0, 0.2291], ["C", 0.6667, 0.1667, 0.2291], ["C", 0.8333, 0.5, 0.2291], ["C", 0.0, 0.8333, 0.2291], ["C", 0.0, 0.3333, 0.2291], ["H", 0.1667, 0.6667, 0.252], ["H", 0.3333, 0.0, 0.252], ["H", 0.1667, 0.1667, 0.252], ["H", 0.3333, 0.5, 0.252], ["H", 0.5, 0.8333, 0.252], ["H", 0.5, 0.3333, 0.252], ["H", 0.6667, 0.6667, 0.252], ["H", 0.8333, 0.0, 0.252], ["H", 0.6667, 0.1667, 0.252], ["H", 0.8333, 0.5, 0.252], ["H", 0.0, 0.8333, 0.252], ["H", 0.0, 0.3333, 0.252], ["O", 0.3851, 0.3332, 0.7343], ["O", 0.6147, 0.1111, 0.9219], ["Ba", 0.1174, 0.4352, 0.7865], ["Sc", 0.6111, 0.1765, 0.6536], ["O", 0.5345, 0.8139, 0.7102], ["Sc", 0.8601, 0.1111, 0.7645], ["O", 0.1595, 0.3258, 0.965], ["Sc", 0.9939, 0.9103, 0.7086], ["O", 0.9971, 0.7564, 0.7428], ["O", 0.9734, 0.3273, 0.9158], ["O", 0.4481, 0.0153, 0.6778], ["Sc", 0.154, 0.4779, 0.6548], ["O", 0.2971, 0.7515, 0.8017], ["O", 0.6678, 0.3365, 0.6222], ["O", 0.7869, 0.7977, 0.6912], ["O", 0.9898, 0.4881, 0.9642], ["O", 0.0174, 0.9666, 0.6204], ["O", 0.3586, 0.855, 0.7442], ["O", 0.1937, 0.8422, 0.9646], ["Sc", 0.1756, 0.7629, 0.7692], ["O", 0.8679, 0.7781, 0.8025], ["O", 0.6627, 0.6533, 0.9128], ["O", 0.1428, 0.1316, 0.9066], ["O", 0.7333, 0.4024, 0.9065], ["O", 0.4977, 0.1828, 0.8534], ["Ba", 0.5036, 0.7898, 0.6565], ["O", 0.3287, 0.6649, 0.9633], ["Sc", 0.5311, 0.0093, 0.7155], ["Sc", 0.4275, 0.932, 0.9324], ["Sc", 0.4921, 0.8871, 0.7841], ["O", 0.8482, 0.883, 0.8639], ["O", 0.8964, 0.6297, 0.8538], ["O", 0.0113, 0.5169, 0.6244], ["Ba", 0.8955, 0.053, 0.6557], ["O", 0.7163, 0.157, 0.6899], ["O", 0.548, 0.3374, 0.674], ["O", 0.6531, 0.0414, 0.7546], ["Sc", 0.3379, 0.6678, 0.7259], ["Sc", 0.5819, 0.3598, 0.7159], ["O", 0.6152, 0.8825, 0.8163], ["O", 0.1212, 0.0954, 0.6846], ["Sc", 0.3147, 0.1354, 0.7567], ["Sc", 0.5326, 0.2121, 0.8965], ["O", 0.3414, 0.9945, 0.9023], ["Sc", 0.889, 0.3177, 0.7085], ["Ba", 0.859, 0.0351, 0.9213], ["O", 0.3414, 0.1794, 0.6222], ["O", 0.694, 0.8283, 0.6218], ["Sc", 0.8044, 0.3072, 0.937], ["Sc", 0.4898, 0.6612, 0.9338], ["Sc", 0.8074, 0.9064, 0.8236], ["Sc", 0.4891, 0.4599, 0.7684], ["Sc", 0.6709, 0.7537, 0.7262], ["Sc", 0.162, 0.9847, 0.887], ["Sc", 0.3834, 0.3482, 0.6493], ["Sc", 0.0106, 0.8215, 0.9491], ["Sc", 0.6546, 0.2271, 0.7713], ["O", 0.6437, 0.8279, 0.9629], ["Sc", 0.8205, 0.7085, 0.8838], ["O", 0.4992, 0.1668, 0.7363], ["Ba", 0.7653, 0.3739, 0.8362], ["O", 0.9943, 0.6076, 0.7944], ["O", 0.8297, 0.6547, 0.9645], ["O", 0.6552, 0.4191, 0.7873], ["O", 0.229, 0.6465, 0.686], ["O", 0.4654, 0.328, 0.915], ["O", 0.1915, 0.9401, 0.8453], ["O", 0.499, 0.0062, 0.6225], ["O", 0.499, 0.5013, 0.9639], ["O", 0.9919, 0.9847, 0.9644], ["O", 0.315, 0.4336, 0.6787], ["Ba", 0.4219, 0.8661, 0.8568], ["O", 0.8207, 0.1654, 0.9653], ["O", 0.3257, 0.1644, 0.9645], ["O", 0.0423, 0.794, 0.6832], ["O", 0.3075, 0.6486, 0.6224], ["O", 0.1882, 0.952, 0.7864], ["O", 0.0347, 0.3136, 0.6817], ["O", 0.4443, 0.6198, 0.758], ["O", 0.8373, 0.2605, 0.7908], ["O", 0.8372, 0.9159, 0.7453], ["O", 0.0059, 0.2605, 0.7381], ["Sc", 0.0609, 0.652, 0.7061], ["O", 0.3531, 0.2639, 0.7918], ["Sc", 0.17, 0.2657, 0.7078], ["Sc", 0.2826, 0.2799, 0.934], ["O", 0.8994, 0.4883, 0.6883], ["O", 0.6615, 0.5604, 0.7387], ["O", 0.4589, 0.8032, 0.9092], ["O", 0.0009, 0.8129, 0.9074], ["Sc", 0.021, 0.7589, 0.8244], ["Ba", 0.2279, 0.9301, 0.6476], ["Ba", 0.7957, 0.5958, 0.6529], ["O", 0.67, 0.3434, 0.9653], ["O", 0.9526, 0.0615, 0.7971], ["O", 0.1257, 0.0698, 0.7397], ["O", 0.8062, 0.1707, 0.6229], ["Sc", 0.1408, 0.4673, 0.9383], ["O", 0.5117, 0.5065, 0.6225], ["Sc", 0.8297, 0.5595, 0.7637], ["O", 0.1336, 0.586, 0.7426], ["Sc", 0.3517, 0.109, 0.8198], ["Sc", 0.6436, 0.4802, 0.9357], ["Sc", 0.9959, 0.9288, 0.7719], ["O", 0.3118, 0.4813, 0.9193], ["O", 0.7763, 0.3813, 0.7393], ["O", 0.4871, 0.0721, 0.7968], ["O", 0.1807, 0.3377, 0.6241]]}, "definitions": "The barrier for holes is the channel's valence edge less the insulator's, and that for electrons is the insulator's conduction edge less the channel's. By our own rule, the glass's valence edge passes over one filled level for every 20 anions, which in oxides usually puts it 0.2 to 0.7 eV under the highest, and with nitrogen can put it further. Its conduction edge passes over up to as many empty levels that are spread over fewer than ten atoms.", "run_times": ["r²SCAN and HSE06 on the channel's crystal (8 atoms): 8 s on 16 vCPUs (Intel Xeon).", "melt, quench and vibrations of the glass with PET-MAD, 6 runs (108 atoms): 1,109 to 1,247 s each on 4 vCPUs (Intel Xeon).", "r²SCAN relaxation of the glass in the DFT code, 6 runs (108 atoms): 198 to 375 s each on 16 vCPUs (AMD EPYC, Intel Xeon).", "levels of the glass in the DFT code, once with HSE06 and twice with dielectric-dependent PBE0, 6 runs (108 atoms): 497 to 1,147 s each on 16 vCPUs (Intel Xeon).", "melt and quench of the insulator on the channel with PET-MAD, 10 runs (276 atoms): 620 to 1,332 s each on 16 vCPUs (AMD EPYC, Intel Xeon).", "r²SCAN relaxation of the stack in the DFT code, 10 runs (372 atoms): 246 to 1,023 s each on 16 vCPUs (AMD EPYC, Intel Xeon)."]}